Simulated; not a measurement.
{"fragment": "HCOO", "formula": "CHO2", "covered_by": "dmpd*, 2 in the cell, or 1.3 a nm²", "abbreviations": {"dmpd": "2,4-dimethylpentadienyl, C7H11"}, "face": "Ru(0001)", "about": "Part of a network of reactions for the thermal atomic layer deposition of Ru on itself. The slab was cut from the crystal at rev-vdW-DF2's lattice (a = 2.711, c = 4.276 Å), and is 6.4 Å thick, with its lowest 50% of atoms held. In rev-vdW-DF2's tests of this slab with Cl, CO and an adatom, a finer k-mesh than the energies' moved an energy of adsorption by up to 0.01 eV (0.5%), a wider cell (where the site was the same) by 0.01 eV (0.6%), and more held layers by 0.07 eV (3.3%), where the percentages are of those energies' mean size.", "method": "Plane-wave PAW DFT in our DFT code. rev-vdW-DF2 made the structures and vibrations, from starts that learned potentials proposed, and r²SCAN+rVV10, optB88-vdW and RPBE are single points on those structures. optB88-vdW is close kin to rev-vdW-DF2, so their agreement shows little. RPBE has no dispersion, so it binds large fragments too weakly, to the slab and to each other. A star marks what is adsorbed. Energies are electronic, with no zero-point energy unless they say so. PET-MAD ran with D3 dispersion. The slab is Ru100, with its lowest 50 atoms held, in a cell of 1.59 nm² by 25 Å, with a dipole correction. Its k-mesh is 2×2 shifted for structures and 3×3 shifted for energies, which are extrapolated from a Gaussian smearing of 0.2 eV. Each energy had a search for lower electronic states. rev-vdW-DF2's also tested for a magnet, and the other methods have spin only where it found one. In a bond or a structure the slab's atoms are marked (s) and the layer's (l), and z is from the slab's highest atom under the layer alone. Atoms count as bonded within 1.22 times the sum of their covalent radii plus 0.1 Å, and hollows of different stacking aren't told apart. Wavenumbers are with the slab held still, so by the reduced mass the stretch of a bond to one of its atoms is too low, by up to about half where that atom is much the lighter. The layer is held still too, so the stretch of a heavy atom's bond to one of its light atoms can be several times too low. The layer's copies are spectators, and whatever the equation names is added to them. Every structure has that same count, which stay whole on the slab but are arranged anew, and its energy is taken against the layer alone, as its own search arranged it, which needn't be the lowest way. What is added can squeeze the spectators into the rest of a small cell, which can cost more than on a wide face at this coverage. Only a metal atom that is added, bare or in a complex, may bond to spectators, and not if one of its ligands is their like. Any other bond to one counts as another species, and so as another step. Whether such a layer would form, or last at a process's temperature, isn't tested here.", "the_layer_alone_in_rev-vdW-DF2": {"copies_by_their_bonds": {"C to 1 Ru (×3); C to 3 Ru (×2); H to 1 Ru": 2}}, "known_errors": ["Against 9 binding energies of H, O and small molecules on Ru, Rh and Ir, derived from measurements, the mean absolute error was 0.33 eV (29% of the mean size) in rev-vdW-DF2, 0.49 (43%) in r²SCAN+rVV10, 0.33 (29%) in optB88-vdW and 0.29 (25%) in RPBE. In rev-vdW-DF2, all of them were too strong. RPBE's error is mostly that of NH₃ and two alkanes, which it binds too weakly or not at all. In rev-vdW-DF2, 7 differences between them of over 0.2 eV (0.61 on average) were 25% off, and 100% had the right sign. So rev-vdW-DF2 missed our pass mark (0.2 eV and 25%, with differences under 50% off and 85% right in sign). Trends between faces are barely tested. No measured case had a halogen, a precursor or a large ligand, or was on Mo or a compound.", "That check is of clean faces. Among spectators only two values were checked, water's binding among O on Ru and CO's barrier to burning among O on Rh (with 0.44 of a layer, against the measured 0.5), and the mean absolute error was 0.18 eV (20% of the mean size) in rev-vdW-DF2, 0.33 (37%) in r²SCAN+rVV10, 0.18 (21%) in optB88-vdW and 0.27 (30%) in RPBE. These are too few for a pass.", "A lower arrangement may exist. A fragment that is no step's reactant has seldom had such a start.", "Of 161 random states and tops on covered faces, a search twice as long from another seed found one lower by over 0.1 eV for 29 (18%), by 1.12 eV at most, and only a higher one for 25. It found one for 1 of the 2 that had none.", "In 14 random cases with no spin in the narrower cells, VASP's r²SCAN+rVV10 gave the saddles' heights over their two ends within 0.008 eV of this program's on average (1.0% of their mean size), and 0.04 eV at worst."], "search": "The learned potential PET-MAD relaxed 73 starts, and then 32 changes to the lowest. Another learned potential relaxed the lowest again. DFT relaxed 4 of the proposed structures.", "reaction": "2 H2O(g) + CH4(g) → HCOO* + 3.5 H2(g)", "its_energy_eV": {"covered": {"rev-vdW-DF2": 0.58, "r²SCAN+rVV10": 0.64, "optB88-vdW": 0.43, "RPBE": 1.56, "range": "1.13 eV, 141% of their mean size (0.21 eV without RPBE)", "signs": "agree"}, "clean": {"rev-vdW-DF2": 0.67, "r²SCAN+rVV10": 0.73, "optB88-vdW": 0.54, "RPBE": 1.57}}, "rise_from_the_clean_face_eV": {"rev-vdW-DF2": -0.09, "r²SCAN+rVV10": -0.09, "optB88-vdW": -0.11, "RPBE": -0.01, "range": "0.10 eV, of values near zero (0.02 eV without RPBE)", "signs": "too near zero to tell"}, "in_rev-vdW-DF2": {"bonded": "O to 1 Ru (×2)", "bonded_on_the_clean_face": "O to 1 Ru (×2)", "bonds_to_the_slab_Å": {"O1–Ru(s)": [2.14], "O4–Ru(s)": [2.14]}, "own_bonds_Å": {"O1–C2": 1.27, "C2–H3": 1.11, "C2–O4": 1.27}, "bader_charge_e": -0.65, "bader_charges_e": {"O1": -1.13, "C2": 1.56, "H3": 0.05, "O4": -1.13}, "work_function_eV": {"the_layer_alone": 3.85, "with_it": 3.77}, "wavenumbers_cm-1": "107 128 144 294 320 329 739 950 1291 1325 1497 2921", "to_the_nearest_spectators_Å": ["C2–H(l) 2.70", "O4–C(l) 3.51"], "structure_Å": "O1 0.00 0.00 2.02; C2 1.14 -0.01 2.58; H3 1.13 -0.07 3.69; O4 2.27 0.04 2.03; Ru(s) -0.21 0.05 -0.11; Ru(s) 2.48 0.07 -0.10; H(l) 0.59 2.56 1.96; C(l) 5.38 1.64 1.69"}, "notes": ["Some of the clean face's values are from a cell of another width."], "run_times": ["a search for a fragment's layers with the learned potential PET-MAD (244 atoms): 5,777 s on 16 vCPUs (AMD EPYC).", "anneals by molecular dynamics, and relaxations with a learned potential, and not DFT (136 atoms): 109 s on one shared H100.", "relaxations with a learned potential, and not DFT, 2 runs (136 to 140 atoms): 1 to 5 s each on one shared H100.", "rev-vdW-DF2 relaxation of a slab in our DFT code, 8 runs (136 to 140 atoms): 282 to 1,121 s each on 16 vCPUs (AMD EPYC, Intel Xeon).", "rev-vdW-DF2 single point on a slab in our DFT code, with a search for lower electronic states, 4 runs (136 to 140 atoms): 92 to 2,638 s each on 16 vCPUs (AMD EPYC, Intel Xeon).", "a search for a fragment's poses with the learned potential PET-MAD (104 atoms): 648 s on 16 vCPUs (AMD EPYC).", "a search for a fragment's poses among spectators with the learned potential PET-MAD (140 atoms): 590 s on 16 vCPUs (Intel Xeon).", "r²SCAN+rVV10 single point on a slab in our DFT code, with a search for lower electronic states, 2 runs (136 to 140 atoms): 489 to 509 s each on 16 vCPUs (AMD EPYC, Intel Xeon).", "optB88-vdW single point on a slab in our DFT code, with a search for lower electronic states, 2 runs (136 to 140 atoms): 143 to 145 s each on 16 vCPUs (AMD EPYC).", "RPBE single point on a slab in our DFT code, with a search for lower electronic states, 2 runs (136 to 140 atoms): 117 to 250 s each on 16 vCPUs (AMD EPYC, Intel Xeon).", "rev-vdW-DF2 force constants of an adsorbate by finite differences in our DFT code (140 atoms): 1,778 s on 16 vCPUs (Intel Xeon)."]}